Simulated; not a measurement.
{"formula": "Na3Ni2SnO6", "space_group": "P-1", "property": "relaxed structure and formation energy", "method": {"name": "r²SCAN+U (U = 2.4 eV on Ni)", "program": "dft", "known_error": "On oxides and halides with a U in our tests, it missed measured formation enthalpies by 0.03 eV per atom and volumes by 1% on average. Its competing phases and elements may have used any of our builds. Put on one zero, their energies agreed within 0.13 meV per atom in nine of ten, but about one magnetic run in fifty ended in another state."}, "notes": ["A learned potential took the relaxation's first steps, and DFT finished it. No distortion of lower symmetry was looked for, except any that an order of spins or orbitals brings, so the crystal may be unstable against one.", "The values with spin–orbit coupling rest on a further run, with no atom moved and the spins started along c. All the others leave it out.", "The hull is built from a list of measured and predicted phases of these elements, in the same method. Most of those were relaxed by a learned potential and then loosely by DFT, which in a few left the potential's cell as it was.", "The energies of the metals with a U, and of O₂, F₂ and Cl₂, each have a shift that is fitted to measured formation enthalpies.", "A label such as Na1 counts that element's sites, in the structure's order.", "The formation energy is relative to bcc Na, Ni's fitted energy, grey Sn and O₂'s fitted energy.", "In our tests on oxides of divalent Mn or Ni, the gap in r²SCAN with a U was mostly too narrow, by up to 1.8 eV.", "r²SCAN+U can choose the wrong magnetic order, or give one to a crystal that really has none."], "caution": "Some of these results are doubtful; see the notes after them.", "structure": {"cell": {"a": 5.248, "b": 5.25, "c": 10.818, "alpha": 80.02, "beta": 85.78, "gamma": 61.43}, "sites": [["Na", "1a", 0, 0, 0], ["Na", "1g", 0, 0.5, 0.5], ["Na", "2i", 0.3457, 0.3285, 0.9983], ["Na", "2i", 0.3481, 0.8245, 0.5003], ["Ni", "2i", 0.3312, 0.5824, 0.2498], ["Ni", "2i", 0.3324, 0.0824, 0.7498], ["Sn", "2i", 0.0039, 0.2543, 0.2495], ["O", "2i", 0.0033, 0.6144, 0.1412], ["O", "2i", 0.0217, 0.1106, 0.651], ["O", "2i", 0.3264, 0.2169, 0.3574], ["O", "2i", 0.3279, 0.7377, 0.849], ["O", "2i", 0.33, 0.435, 0.6518], ["O", "2i", 0.3501, 0.9529, 0.1521]], "relaxed_in": "r²SCAN+U (U = 2.4 eV on Ni)", "before_relaxation": {"source": "a calculated one from the Alexandria database", "space_group": "C2/m", "cell": {"a": 5.343, "b": 9.307, "c": 5.698, "beta": 107.96}, "sites": [["Na", "2a", 0, 0, 0], ["Na", "4g", 0, 0.3274, 0], ["Ni", "4h", 0, 0.1663, 0.5], ["Sn", "2d", 0, 0.5, 0.5], ["O", "4i", 0.2352, 0, 0.7063], ["O", "8j", 0.2363, 0.3333, 0.7035]]}}, "values": {"formation_energy_eV_per_atom": -1.647, "energy_above_hull_meV_per_atom": 11, "band_gap_eV": 0.61, "gap_is_direct": false, "least_direct_gap_eV": 0.69, "density_g_per_cm3": 5.17, "volume_Å3_per_atom": 10.74, "magnetic_order": "ferromagnetic", "kind_of_order_is_decided_in_this_method": false, "net_moment_μB_per_formula_unit": 3.0, "formation_energy_with_spin_orbit_eV_per_atom": -1.646, "band_gap_with_spin_orbit_eV": 0.61, "dimensions_of_bonding": 3, "is_polar": false, "nearest_neighbours_Å": {"Ni–O": 1.95, "Sn–O": 2.04, "Na–O": 2.29}, "neighbours": {"Na1, Na3 and Na4": "6 O at 2.29 to 2.49 Å [NaO₆ octahedron, angles 75 to 103°]", "Na2": "6 O (4 at 2.34 and 2 at 2.35 Å) [NaO₆ octahedron, angles 75 to 105°]", "Ni1": "6 O at 2.08 to 2.15 Å [NiO₆ octahedron, angles 80 to 97°]", "Ni2": "6 O at 1.95 to 2.17 Å [NiO₆ octahedron, uneven bonds, angles 85 to 94°]", "Sn": "6 O (2 at 2.04, 2 at 2.09 and 2 at 2.11 Å) [SnO₆ octahedron, angles 79 to 96°]", "O1, O2, O3, O4, O5 and O6": "1 Sn at 2.04 to 2.11 Å, 2 Ni at 1.95 to 2.17 Å and 3 Na at 2.29 to 2.49 Å"}, "shortest_distances_of_other_pairs_Å": {"Na–Na": 2.95, "Ni–Sn": 2.96, "Ni–Ni": 3.03, "Na–Ni": 3.15, "Na–Sn": 3.19}, "lowest_mixture_of_other_formulas": [{"formula": "Na2SnO3", "space_group": "C2/m", "share_of_atoms": 0.5, "formation_energy_eV_per_atom": -1.999, "structure_is_from": "the Materials Project"}, {"formula": "NaNiO2", "space_group": "C2/m", "share_of_atoms": 0.333, "formation_energy_eV_per_atom": -1.359, "structure_is_from": "the Materials Project"}, {"formula": "NiO", "space_group": "Fm-3m", "share_of_atoms": 0.167, "formation_energy_eV_per_atom": -1.234, "structure_is_from": "the Materials Project"}], "energy_above_that_mixture_meV_per_atom": 11}, "notes_on_the_results": {"notes": ["The crystal's relaxation began in space group C2/m with 12 atoms in the primitive cell, and didn't keep that symmetry.", "Through its 6 O, each Na shares edges with 6 Na, 4 Ni and 2 Sn, and corners with 4 Ni and 2 Sn. Through its 6 O, each Ni shares edges with 6 Na, 3 Ni and 3 Sn, and corners with 6 Na. Through its 6 O, Sn shares edges with 6 Na and 6 Ni, and corners with 6 Na.", "Another structure of this formula, one from Alexandria in space group C2/m, lies 7 meV per atom above the crystal.", "The magnetic order is undecided, since the lowest states are too close to rank with confidence.", "Occupations of the d shells' natural orbitals, out of 1 for each spin, with U = 2.4 eV on Ni: Ni1, majority 1.00 × 3, 0.99 × 2 and minority 1.00 × 3, 0.16, 0.14; Ni2, majority 1.00 × 3, 0.99, 0.65 and minority 1.00 × 3, 0.32, 0.22.", "The electrons with a U may settle in several states, and this is the lowest that a search found in this cell.", "The band gap is indirect, from Γ to a point near k = (0.29, 0.29, −0.1). Both edges of the gap belong to the majority spin. The least direct gap within one spin lies at a point near k = (0.21, 0.37, 0.04). Here k is in the reciprocal axes of the conventional cell."]}, "run_times": {"relaxation_and_ground_state": ["The learned potential PET-OMat, first guess at the structure, which DFT may not use (12 atoms): 11 s on 4 vCPUs (Intel Xeon).", "r²SCAN+U single point, 9 runs (12 atoms): from 18 s (160 k-points, light settings) to 52 s (160 k-points, spin-polarised, light settings) on 4 vCPUs (Intel Xeon), summing to 4.5 min.", "r²SCAN+U single point, 23 runs (spin-polarised): from 9 s (24 atoms, 80 k-points, light settings) to 4.0 min (48 atoms, 200 k-points) on 16 vCPUs, summing to 16 min.", "r²SCAN+U search for the lowest filling of the orbitals, 2 runs (12 atoms, 3×3×3 k-mesh, spin-polarised, light settings): 18 to 22 s each on 4 vCPUs (Intel Xeon).", "r²SCAN+U search for the lowest filling of the orbitals (48 atoms, 6 k-points, spin-polarised, light settings): 19 s on 16 vCPUs (Intel Xeon).", "r²SCAN+U relaxation, 6 runs (spin-polarised): from 32 s (12 atoms, 288 k-points, 8 steps) to 7.1 min (48 atoms, 200 k-points, 6 steps) on 16 vCPUs, summing to 16 min.", "r²SCAN+U single point with band energies, 4 runs (24 atoms, spin-polarised): from 27 s (60 k-points, bands at 21 k-points) to 91 s (168 k-points, bands at 269 k-points) on 16 vCPUs (Intel Xeon), summing to 4.1 min.", "r²SCAN+U+SOC single point with band energies (24 atoms, 60 k-points, bands at 21 k-points): 96 s on 16 vCPUs (Intel Xeon).", "Together these used 11 vCPU-hours."]}}